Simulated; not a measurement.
{"formula": "CsCo2Se2", "space_group": "I4/mmm", "property": "relaxed structure and formation energy", "method": {"name": "r²SCAN", "program": "dft", "known_error": "On compounds other than oxides and halides in our tests, it missed measured formation enthalpies by 0.06 eV per atom and volumes by 1.6% on average. Its competing phases and elements may have used one too. Put on one zero, their energies agreed within 0.13 meV per atom in nine of ten, but about one magnetic run in fifty ended in another state."}, "notes": ["A learned potential took the relaxation's first steps, and DFT finished it. No distortion of lower symmetry was looked for, except any that an order of spins or orbitals brings, so the crystal may be unstable against one.", "The hull is built from a list of measured and predicted phases of these elements, in the same method. Most of those were relaxed by a learned potential and then loosely by DFT, which in a few left the potential's cell as it was.", "In our tests the cohesive energies of 22 transition metals missed by 0.4 eV per atom on average, and a compound carries its elements' errors in proportion.", "Our list of phases has no other structure of this formula, so none was compared.", "Its gap is called direct or indirect in the zone of the magnetic cell, which is 4 times as large as the crystal's primitive cell and folds its bands.", "r²SCAN's large moments can open a gap in a chalcogenide or pnictide of Fe, Co or Ni that is really a metal, as FeSe is, though a real gap may also be over twice as wide.", "r²SCAN can choose the wrong magnetic order, or give one to a crystal that really has none.", "r²SCAN puts the magnetic metals Cr, Fe and Co too low in energy beside many of their compounds, so this crystal's energy above the hull may be too high."], "structure": {"cell": {"a": 3.894, "c": 15.404}, "sites": [["Cs", "2a", 0, 0, 0], ["Co", "4d", 0, 0.5, 0.25], ["Se", "4e", 0, 0, 0.3464]], "relaxed_in": "r²SCAN", "before_relaxation": {"source": "a calculated one from the Materials Project", "space_group": "I4/mmm", "cell": {"a": 3.932, "c": 14.6}, "sites": [["Cs", "2a", 0, 0, 0], ["Co", "4d", 0, 0.5, 0.25], ["Se", "4e", 0, 0, 0.3391]]}}, "values": {"formation_energy_eV_per_atom": -0.608, "energy_above_hull_meV_per_atom": 68, "cohesive_energy_eV_per_atom": 3.65, "band_gap_eV": 0.42, "gap_is_direct": false, "least_direct_gap_eV": 0.51, "density_g_per_cm3": 5.81, "volume_Å3_per_atom": 23.36, "magnetic_order": "antiferromagnetic", "kind_of_order_is_decided_in_this_method": true, "net_moment_μB_per_formula_unit": 0.0, "dimensions_of_bonding": 3, "is_polar": false, "nearest_neighbours_Å": {"Co–Se": 2.45, "Cs–Se": 3.63}, "neighbours": {"Cs": "8 Se at 3.63 Å [CsSe₈ cube]", "Co": "4 Se at 2.45 Å and 4 Co at 2.75 Å [CoSe₄ tetrahedron, angles 105 to 112°]", "Se": "4 Co at 2.45 Å and 4 Cs at 3.63 Å"}, "shortest_distances_of_other_pairs_Å": {"Cs–Cs": 3.89}, "lowest_mixture_of_other_formulas": [{"formula": "Cs2Co3Se4", "space_group": "Ibam", "share_of_atoms": 0.9, "formation_energy_eV_per_atom": -0.751, "structure_is_by_analogy": true}, {"formula": "Co", "share_of_atoms": 0.1}], "energy_above_that_mixture_meV_per_atom": 68}, "measured": ["The measured magnetic order is antiferromagnetic, in an A-type pattern, at 10 K, by neutron diffraction, on a single crystal (Liu et al., arXiv:1811.00243, 2018).", "The measured Néel temperature is 78.1 K, by neutron diffraction, on a single crystal (Liu et al., arXiv:1811.00243, 2018).", "Another published value of the Néel temperature is about 66 K, by magnetic susceptibility, on a single crystal (von Rohr et al., arXiv:1605.01113, 2016).", "The measured direction of the moments is in the basal plane, at 10 K, by neutron diffraction, on a single crystal (Liu et al., arXiv:1811.00243, 2018).", "A real order can be non-collinear, or repeat over a longer distance than any of the few arrangements that are calculated."], "notes_on_the_results": {"notes": ["Through its 4 Se, Co shares edges with 4 Co, and corners with 4 Co (Co–Se–Co 105°). That count leaves out Cs.", "The formation energy is relative to bcc Cs, ferromagnetic fcc Co (lower in r²SCAN than its usual form) and trigonal Se.", "The relaxed crystal is itself among the listed phases, one from the Materials Project, and the Materials Project or the COD lists a sample in its space group.", "In its magnetic order, a distortion strains the crystal by up to 0.4% and shifts atoms by up to 0.09 Å, which is averaged out in the structure that is given. Before that averaging, Co has 4 Se (2 at 2.44 and 2 at 2.47 Å)."]}, "run_times": {"relaxation_and_ground_state": ["r²SCAN single point, 11 runs: from 10 s (5 atoms, 100 k-points, spin-polarised) to 35 s (5 atoms, 800 k-points, spin-polarised) on 4 vCPUs (AMD EPYC), summing to 3.3 min.", "r²SCAN single point, 8 runs (spin-polarised): from 14 s (10 atoms, 288 k-points, light settings) to 35 s (20 atoms, 288 k-points) on 16 vCPUs (AMD EPYC), summing to 2.7 min.", "r²SCAN relaxation, 5 runs (spin-polarised): from 9 s (5 atoms, 400 k-points, 2 steps) to 20 s (20 atoms, 48 k-points, 6 steps) on 16 vCPUs (AMD EPYC), summing to 68 s.", "r²SCAN relaxation (5 atoms, 400 k-points, 6 steps): 13 s on 4 vCPUs (AMD EPYC).", "r²SCAN single point, 3 runs (10 atoms, spin-polarised, light settings): from 32 s (200 k-points) to 54 s (196 k-points) on 4 vCPUs (AMD EPYC), summing to 2.0 min.", "r²SCAN single point with band energies, 2 runs (20 atoms, 288 k-points, spin-polarised): 47 s (bands at 18 k-points) and 70 s (bands at 72 k-points) on 16 vCPUs (AMD EPYC).", "Together these used 1.9 vCPU-hours."]}}